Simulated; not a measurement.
{"formula": "NaMg(SO4)F", "space_group": "C2/c", "property": "band gap", "method": {"name": "HSE06, without phonons or spin–orbit coupling, but for the values that name the coupling", "program": "dft"}, "structure": {"cell": {"a": 6.633, "b": 8.569, "c": 7.043, "beta": 114.13}, "sites": [["Na", "4e", 0, 0.3305, 0.25], ["Mg", "4a", 0, 0, 0], ["S", "4e", 0, 0.677, 0.25], ["O", "8f", 0.0994, 0.2238, 0.638], ["O", "8f", 0.1697, 0.4252, 0.9015], ["F", "4e", 0, 0.0791, 0.25]], "relaxed_in": "r²SCAN", "starting_structure": "a calculated one from the Materials Project"}, "values": {"band_gap_eV": 7.88, "gap_type": "direct", "valence_top_at": "Γ", "conduction_bottom_at": "Γ", "least_direct_gap_eV": 7.88, "band_gap_with_spin_orbit_eV": 7.88}, "ground_state": {"method": "r²SCAN", "program": "dft", "energy_above_hull_meV_per_atom": 0, "band_gap_eV": 6.7, "magnetic_order": "none"}, "notes_on_the_results": {"notes": ["Spin–orbit coupling doesn't change the gap in r²SCAN on this structure, and so is taken not to change HSE06's."], "on_the_method": {"known_error": "In our tests on 19 crystals other than halides to which it gave over 6 eV, HSE06 missed the measured gap, mostly an edge of absorption, by 0.65 eV on average, and was usually too narrow."}}, "run_times": {"this_property": ["HSE06 single point with band energies (16 atoms, 30 k-points, bands at 4 k-points): 11 s on 16 vCPUs (AMD EPYC).", "r²SCAN+SOC single point with band energies (16 atoms, 48 k-points, with a search for the band edges over many further k-points): 11 s on 16 vCPUs (AMD EPYC).", "Together these used 5.9 vCPU-minutes.", "Of these, the runs added for a study of the band edges with spin–orbit coupling (methods run: r²SCAN+SOC) used 2.9 vCPU-minutes.", "A calculation may also rest on runs that weren't added for it."]}}